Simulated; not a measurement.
{"formula": "U2PN2", "space_group": "P-3m1", "property": "Bader charges", "method": {"name": "r²SCAN, with Bader's analysis of the density", "program": "our DFT code", "known_error": "In our tests on over 100 crystals, our DFT code's and VASP's mean charges of an element differed by 0.01 e in the median, and by about 0.3 e at most, in perchlorates, where our DFT code's match a calculation with all the electrons."}, "notes": ["A Bader charge is not an oxidation state: in a salt it's usually smaller, and in an alloy it also counts how the atoms share the space.", "Our own script averages the atoms' charges, and gives any maximum of the density on a bond between two like atoms of a non-metal or metalloid to those atoms.", "Electrons between the atoms, as in an electride, count as an atom's unless the density has a maximum there.", "The values leave out spin–orbit coupling.", "The remaining notes are on the crystal's structure and ground state.", "A partly filled 5f shell has several states in r²SCAN, and a calculation can end in one that is up to 0.1 eV per atom above the lowest, with another gap and another ranking of the magnetic orders. In our tests, r²SCAN's volumes for metals with moments on uranium ran from 4% too small to 7% too large. In our tests against measurement, r²SCAN bound U₂N₃ too strongly, by 0.12 to 0.15 eV per atom, though it had UN's formation energy right.", "DFT can miss strong correlation in the 5f bands of uranium, so the real states at the Fermi level may be quite different.", "r²SCAN can give a metal moments that are too large, or that the real one lacks, and can choose the wrong order."], "caution": "The crystal's structure or ground state is in some doubt; see the notes after the results.", "structure": {"cell": {"a": 3.818, "c": 6.542}, "sites": [["U", "2d", "1/3", "2/3", 0.279], ["P", "1a", 0, 0, 0], ["N", "2d", "1/3", "2/3", 0.631]], "relaxed_in": "r²SCAN", "starting_structure": "a calculated one from the Materials Project"}, "values": {"mean_charges_e": {"U": 2.17, "P": -1.33, "N": -1.5}, "mean_basin_volumes_Å3": {"U": 17.4, "P": 22.7, "N": 12.5}}, "ground_state": {"method": "r²SCAN", "program": "our DFT code", "energy_above_hull_meV_per_atom": 0, "magnetic_order": "ferromagnetic"}, "notes_on_the_results": {"notes": ["The remaining notes are on the crystal's structure and ground state.", "The ground state's moments on uranium are the spins alone, without the orbital moments that spin–orbit coupling brings. The real moments on uranium, and their order, may be quite different, and in many such metals they vanish."]}, "run_times": {"this_property": ["Our DFT code, r²SCAN single point with Bader charges (5 atoms, 1,352 k-points, spin-polarised): 57 s on 4 vCPUs (AMD EPYC)."]}}